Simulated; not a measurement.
{"formula": "SnMoO2", "space_group": "P2/c", "property": "relaxed structure and formation energy", "method": {"name": "r²SCAN+U (U = 2.7 eV on Mo)", "program": "our DFT code", "known_error": "On oxides and halides with a U in our tests, it missed measured formation enthalpies by 0.03 eV per atom and volumes by 1% on average. Its competing phases and elements may have used any of our builds. Put on one zero, their energies agreed within 0.13 meV per atom in nine of ten, but about one magnetic run in fifty ended in another state."}, "notes": ["DFT took every step of the relaxation. No distortion of lower symmetry was looked for, except any that an order of spins or orbitals brings, so the crystal may be unstable against one.", "The values with spin–orbit coupling rest on a further run, with no atom moved and the spins started along c. All the others leave it out.", "The hull is built from a list of measured and predicted phases of these elements, in the same method. Most of those were relaxed by a learned potential and then loosely by DFT, which in a few left the potential's cell as it was.", "The energies of the metals with a U, and of O₂, F₂ and Cl₂, each have a shift that is fitted to measured formation enthalpies.", "The states at the Fermi level are averaged over about 0.1 eV.", "The formation energy is relative to grey Sn, Mo's fitted energy and O₂'s fitted energy.", "Our list of phases has no other structure of this formula, so none was compared.", "In r²SCAN+U, our DFT code puts Mo₂O₃, of which our lists have no measured sample, 0.2 eV per Mo below a mixture of Mo and MoO₂, with the metal at its fitted energy. VASP, whose U acts on other orbitals, puts it 0.1 eV above. So the energy of a reaction in which trivalent Mo changes its valence is unsure by a few tenths of an eV per Mo, which can bear on the energy above the hull.", "r²SCAN+U can choose the wrong magnetic order, or give one to a crystal that really has none."], "caution": "Some of these results are doubtful; see the notes after them.", "values": {"formation_energy_eV_per_atom": -1.498, "energy_above_hull_meV_per_atom": 75, "band_gap_eV": 0.0, "states_at_fermi_level_per_eV_per_atom": 0.12, "unenhanced_sommerfeld_coefficient_mJ_per_K2_per_mol_of_atoms": 0.28, "density_g_per_cm3": 6.75, "volume_Å3_per_atom": 15.18, "magnetic_order": "antiferromagnetic", "kind_of_order_is_decided_in_this_method": true, "net_moment_μB_per_formula_unit": 0.0, "formation_energy_with_spin_orbit_eV_per_atom": -1.493, "band_gap_with_spin_orbit_eV": 0.0, "states_at_fermi_level_with_spin_orbit_per_eV_per_atom": 0.12, "dimensions_of_bonding": 3, "is_polar": false, "nearest_neighbours_Å": {"Mo–O": 2.15, "Sn–O": 2.29}, "neighbours": {"Sn": "2 O at 2.29 Å (180° apart)", "Mo": "6 O at 2.15 Å [MoO₆ octahedron, angles 80 to 100°]", "O": "3 Mo at 2.15 Å and 1 Sn at 2.29 Å"}, "shortest_distances_of_other_pairs_Å": {"Sn–Sn": 3.21, "Mo–Mo": 3.21, "Sn–Mo": 3.84}, "lowest_mixture_of_other_formulas": [{"formula": "Mo2O3", "space_group": "R-3c", "share_of_atoms": 0.625, "formation_energy_eV_per_atom": -1.926, "structure_is_by_analogy": true}, {"formula": "SnO2", "space_group": "P4_2/mnm", "share_of_atoms": 0.188, "formation_energy_eV_per_atom": -1.968, "structure_is_from": "the Materials Project"}, {"formula": "Sn", "share_of_atoms": 0.188}], "energy_above_that_mixture_meV_per_atom": 75}, "structure": {"cell": {"a": 6.979, "b": 3.209, "c": 5.638, "beta": 105.93}, "sites": [["Sn", "2e", 0, 0.2384, 0.25], ["Mo", "2f", 0.5, 0.7386, 0.25], ["O", "4g", 0.3418, 0.2381, 0.3656]], "relaxed_in": "r²SCAN+U (U = 2.7 eV on Mo)", "before_relaxation": {"source": "a calculated one from the Alexandria database", "space_group": "C2/m", "cell": {"a": 5.814, "b": 3.221, "c": 6.934, "beta": 108.17}, "sites": [["Sn", "2a", 0, 0, 0], ["Mo", "2c", 0, 0, 0.5], ["O", "4i", 0.3879, 0, 0.6637]]}}, "notes_on_the_results": {"notes": ["The crystal's relaxation began in space group C2/m with 4 atoms in the primitive cell, and didn't keep that symmetry.", "Through its 6 O, Mo shares edges with 6 Mo. That count leaves out Sn.", "Occupations of the d shells' natural orbitals, out of 1 for each spin, with U = 2.7 eV on Mo: Mo, majority 0.98 × 2, 0.97, 0.30 × 2 and minority 0.26, 0.25, 0.11, 0.10, 0.09.", "The electrons with a U may settle in several states, and this is the lowest that a search found in this cell.", "A U works against bonds between atoms of Mo or W, and favours moments in their place. In our tests the U stretched the Mo–Mo pairs of four halides 0.6 to 0.7 Å beyond their measured lengths, which r²SCAN alone missed by 0.2 to 0.3. It stretched two other crystals' by 0.2, and left several as they were. In this crystal, atoms of Mo or W have moments, and their polyhedra share edges or faces. Not all such neighbours really bond. But if these do, their moments, their couplings and the gap may be false, and a form with shorter bonds may be more stable. An oxide may also seem much more stable than it is: of 36 with such moments, the U lowered the energy above the hull in 28, and by over 100 meV per atom in 11.", "The crystal comes out as a metal with its U, which suits insulators: a U favours moments, and an order of charges or orbitals that would open a gap can be missed."]}, "run_times": {"relaxation_and_ground_state": ["The learned potential PET-MAD, first guess at the structure, which DFT may not use (4 atoms): 15 s on 4 vCPUs (AMD EPYC).", "Our DFT code, r²SCAN+U single point, 49 runs: from 7 s (4 atoms, 147 k-points, spin-polarised) to 25 s (8 atoms, 256 k-points, spin-polarised, light settings) on 4 vCPUs, summing to 11 min.", "Our DFT code, r²SCAN+U single point, 41 runs (spin-polarised): from 7 s (8 atoms, 216 k-points, light settings) to 2.3 min (8 atoms, 2,304 k-points) on 16 vCPUs (AMD EPYC), summing to 14 min.", "Our DFT code, r²SCAN+U search for the lowest filling of the orbitals, 6 runs (spin-polarised, light settings): from 4 s to 57 s (both of those: 4 atoms, 50 k-points) on 4 vCPUs (AMD EPYC), summing to 1.7 min.", "Our DFT code, r²SCAN+U relaxation, 55 runs (spin-polarised): from 9 s (4 atoms, 720 k-points, 5 steps) to 4.1 min (16 atoms, 960 k-points, 8 steps) on 16 vCPUs, summing to 58 min.", "Our DFT code, r²SCAN+U relaxation (4 atoms, 240 k-points, spin-polarised, 5 steps): 15 s on 4 vCPUs (AMD EPYC).", "Our DFT code, r²SCAN+U single point (4 atoms, 540 k-points, light settings): 10 s on 4 vCPUs (AMD EPYC).", "Our DFT code, r²SCAN+U single point (4 atoms, 540 k-points, light settings): 12 s on 16 vCPUs (AMD EPYC).", "Our DFT code, r²SCAN+U single point with band energies (16 atoms, 1,152 k-points, bands at 242 k-points, spin-polarised): 67 s on 16 vCPUs (AMD EPYC).", "Our DFT code, r²SCAN+U single point with density of states (16 atoms, 75 k-points, 600-point k-mesh for the density of states, spin-polarised): 19 s on 16 vCPUs (AMD EPYC).", "Our DFT code, r²SCAN+U+SOC single point with density of states (16 atoms, 75 k-points, 600-point k-mesh for the density of states): 75 s on 16 vCPUs (AMD EPYC).", "Together these used 21 vCPU-hours."]}}